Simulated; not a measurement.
{"formula": "C18H38N4O8", "space_group": "P-1", "property": "band gap", "method": {"name": "HSE06, without phonons or spin–orbit coupling, but for the values that name the coupling", "program": "dft", "known_error": "In our tests on crystals of molecules or rare-gas atoms, HSE06's gap was 2 to 4.6 eV narrower than our G₀W₀'s and 3.8 narrower than one measured band gap, though 0.3 above one edge of absorption."}, "notes": ["Coordinates of k are in the reciprocal axes of the conventional cell."], "values": {"band_gap_eV": 6.7, "gap_type": "indirect", "valence_top_at": "zone-boundary point k = (0.5, 0, 0)", "conduction_bottom_at": "zone-boundary point k = (0, 0.5, 0.5)", "least_direct_gap_eV": 6.77, "least_direct_gap_at": "zone-boundary point k = (0, 0.5, 0.5)", "band_gap_with_spin_orbit_eV": 6.7}, "structure": {"cell": {"a": 5.758, "b": 7.625, "c": 12.574, "alpha": 76.97, "beta": 81.78, "gamma": 78.29}, "sites": [["C", "2i", 0.0018, 0.2376, 0.0507], ["C", "2i", 0.0787, 0.5563, 0.9578], ["C", "2i", 0.166, 0.8694, 0.8678], ["C", "2i", 0.1834, 0.3787, 0.3667], ["C", "2i", 0.2972, 0.6633, 0.3872], ["C", "2i", 0.3128, 0.5997, 0.1985], ["C", "2i", 0.3484, 0.514, 0.3184], ["C", "2i", 0.4464, 0.81, 0.339], ["C", "2i", 0.4563, 0.7519, 0.1543], ["H", "2i", 0.0015, 0.2029, 0.9706], ["H", "2i", 0.0774, 0.5258, 0.8767], ["H", "2i", 0.1075, 0.7241, 0.3889], ["H", "2i", 0.1233, 0.6548, 0.1927], ["H", "2i", 0.1507, 0.7768, 0.6109], ["H", "2i", 0.184, 0.1964, 0.0736], ["H", "2i", 0.1804, 0.9388, 0.6604], ["H", "2i", 0.1808, 0.1282, 0.4702], ["H", "2i", 0.2119, 0.9462, 0.2214], ["H", "2i", 0.2636, 0.5184, 0.9776], ["H", "2i", 0.3332, 0.6044, 0.472], ["H", "2i", 0.3526, 0.2995, 0.8446], ["H", "2i", 0.3662, 0.4952, 0.1485], ["H", "2i", 0.4063, 0.9193, 0.3848], ["H", "2i", 0.3629, 0.2459, 0.6627], ["H", "2i", 0.4216, 0.8189, 0.0703], ["H", "2i", 0.4617, 0.188, 0.4292], ["H", "2i", 0.4894, 1.0003, 0.1903], ["H", "2i", 0.4663, 0.5553, 0.6758], ["O", "2i", 0.0316, 0.5832, 0.6483], ["O", "2i", 0.0809, 0.9942, 0.7905], ["O", "2i", 0.2136, 0.8929, 0.5919], ["O", "2i", 0.3842, 0.8292, 0.8807], ["N", "2i", 0.2803, 0.2234, 0.43], ["N", "2i", 0.3948, 0.8915, 0.2241]], "relaxed_in": "r²SCAN+rVV10", "starting_structure": "a measured one from the Crystallography Open Database"}, "ground_state": {"method": "r²SCAN+rVV10", "program": "dft", "energy_above_hull_meV_per_atom": 76, "band_gap_eV": 5.37, "magnetic_order": "none"}, "notes_on_the_results": {"notes": ["Spin–orbit coupling doesn't change the gap in r²SCAN on this structure, and so is taken not to change HSE06's.", "The remaining notes are on the crystal's structure and ground state.", "Its volume ends 7% smaller than in the measured structure from which it began. The calculation leaves out thermal and zero-point expansion."]}, "run_times": {"this_property": ["HSE06 single point with band energies (68 atoms, 16 k-points, bands at 5 k-points): 26 s on 32 vCPUs (AMD EPYC).", "r²SCAN single point, 2 runs (68 atoms): 9 s (24 k-points) and 28 s (96 k-points) on 16 vCPUs (AMD EPYC).", "r²SCAN single point with band energies, 2 runs (68 atoms, 24 k-points): 16 s (bands at 60 k-points) and 22 s (bands at 81 k-points) on 16 vCPUs (AMD EPYC).", "r²SCAN+SOC single point with band energies (68 atoms, 24 k-points, with a search for the band edges over many further k-points): 26 s on 16 vCPUs (AMD EPYC).", "Together these used 41 vCPU-minutes.", "Of these, the runs added for a study of the band edges with spin–orbit coupling (methods run: r²SCAN, r²SCAN+SOC) used 27 vCPU-minutes.", "A calculation may also rest on runs that weren't added for it."]}}